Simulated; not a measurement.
{"material": "A free film of anatase (I4₁/amd) TiO2 with (112) faces, 6 layers of cations thick, at +2% biaxial strain, bare", "series": ["A free film of anatase (I4₁/amd) TiO2 with (112) faces, 6 layers of cations thick, bare. What changes is the strain."], "method": "Plane-wave PAW DFT in VASP 6.6.1, with static nuclei and a 600 eV cutoff, on a neutral periodic film of Ti12O24 with 14 Å of vacuum and a dipole correction. It was cut from the crystal's r²SCAN+rVV10 structure (indexed on a cell of 3.775, 3.775 and 9.530 Å at 90.0°, 90.0° and 90.0°), with a face of 5.445 × 5.571 Å at 90.0°. Energies are on a 2×2 k-mesh that is shifted off Γ. Levels are on a 2×2 one with Γ, which can miss a band's edge, and so are HSE06's energies, as differences from r²SCAN+rVV10's. One-shot HSE06 is HSE06's energy and levels on r²SCAN+rVV10's orbitals, without self-consistency. There is no vibrational energy, substrate or electrode. The learned potential PET-MAD, with an electrostatic term of ours, relaxed 188 arrangements of a face on 1 cut between the layers of cations, with the inside held, and then 14 whole films. With its steps, r²SCAN+rVV10 relaxed 1 structure. No larger cell was searched, and no other phase unless the film fell into it. Every atom was free, with no symmetry. The other functionals' values are single points on that structure and on its crystal's. By our own marks, a film keeps its phase if at most a twentieth of its middle layers' bonds break, as few are new, and as vectors they lie within 0.35 Å of the crystal's on average. A bond that moves by over 1.2 Å counts as broken.", "known_errors": ["r²SCAN+rVV10's bare surface energies, as means over Wulff shapes, against 17 measured on oxides, nearly all by calorimetry on powders: 28% off on average (our mark is 25%), and 7 are too large in size; the changes between them are 79% off (mark 50%), and 37 of 49 go the right way. This missed our marks. The measurements disagree too: monoclinic ZrO2 has 3.45 J/m² by its heat of solution (Radha et al., 2009), and 1.93 by that of adsorbing water (Drazin and Castro, 2015).", "r²SCAN+rVV10's shifts of the outer atoms, against 18 from diffraction on TiO2, Al2O3, MgO and ZnO: 64% off on average (our mark is 40%), and 12 are too large in size; 16 of 18 have the right sign. This missed our marks.", "The crystals' ionisation energies in HSE06, one-shot or self-consistent, against 9 from photoemission on oxides and GaN: 7% off on average (our mark is 10%), and 3 are too large in size; the changes between them are 71% off (mark 50%), and 24 of 27 go the right way. This missed our marks.", "A search with twice the effort, from another seed, found a lower form, by over 0.02 J/m², in 0 of 40 bare films that keep their phase. The largest gain was 0.00 J/m², or 0% of their mean surface energy.", "The records give the forms so found, but a film with no such start may have missed as much.", "In PBEsol, Quantum ESPRESSO's energies for each area differ from VASP's by 1.1% on average, in 82 of our bare films.", "On average over the 83 of our bare TiO2 films that had both, one-shot HSE06 differs from self-consistent HSE06 by 1.2% in the energy for each area, -0.04 eV (-0.4%) in the ionisation energy and +0.40 eV (+10.1%) in the gap.", "All these functionals put the anatase, brookite and α-PbO₂-type crystals under rutile, but calorimetry has the first two 27 and 7 meV per cation over it (Ranade et al., 2002), so comparisons of TiO2's phases are biased against rutile."], "thickness_at_the_crystal's_density_nm": 1.36, "r²SCAN+rVV10_phase": "Of the 36 bonds that its middle has as cut, it has broken 0, and it has made 0 new. As vectors they lie 0.08 Å from the crystal's. The coordination there is 5.9. So it keeps its phase.", "energies": {"about": "The film's energy over that of its crystal under the same strain, for the area of its two faces, so it's their mean.", "surface_energy_J_per_m2": {"r²SCAN+rVV10": 1.107, "r²SCAN": 0.92, "PBEsol": 0.815, "LDA": 1.023, "one-shot HSE06": 0.788, "HSE06": 0.802, "spread_as_percent_of_the_main_value": 29}, "the_compound's_usual_phase": "rutile (P4₂/mnm)", "the_film's_energy_over_that_phase's_crystal_meV_per_cation": {"r²SCAN+rVV10": 365.5, "r²SCAN": 263.8, "PBEsol": 213.2, "LDA": 322.6, "one-shot HSE06": 182.4, "HSE06": 184.8}, "its_own_crystal's_part_of_that_meV_per_cation": {"r²SCAN+rVV10": 16.1, "r²SCAN": -26.5, "PBEsol": -44.2, "LDA": -0.3, "one-shot HSE06": -66.3, "HSE06": -68.3}}, "r²SCAN+rVV10_stress": {"about": "The film's stress beyond its crystal's, as the mean of its two faces. It's positive where a face would shrink, and x is along the cell's first axis.", "surface_stress_N_per_m": {"xx": -2.03, "yy": 0.68, "xy": 0.0}, "the_crystal's_own_GPa": {"xx": 5.39, "yy": 4.11, "xy": 0.0}}, "levels_eV": {"the_top's_vacuum_over_the_bottom's": {"r²SCAN+rVV10": 0.0, "r²SCAN": 0.0, "PBEsol": 0.0, "LDA": 0.0, "HSE06": 0.0}, "about_the_edges": "Against the vacuum beside each face. The film's own edges are its last filled and first empty levels, wherever in the film they lie. The crystal's edges are those of the bulk, placed by the mean potential at the middle layers' cations, so they leave out surface states and confinement.", "the_film's_own_edges": {"r²SCAN+rVV10": {"top": {"ionisation_energy": 8.15, "electron_affinity": 5.45}, "bottom": {"ionisation_energy": 8.15, "electron_affinity": 5.45}, "gap": 2.7}, "one-shot HSE06": {"top": {"ionisation_energy": 8.84, "electron_affinity": 4.61}, "bottom": {"ionisation_energy": 8.84, "electron_affinity": 4.61}, "gap": 4.22}, "HSE06": {"top": {"ionisation_energy": 8.9, "electron_affinity": 5.07}, "bottom": {"ionisation_energy": 8.9, "electron_affinity": 5.07}, "gap": 3.83}}, "the_crystal's_edges": {"r²SCAN+rVV10": {"top": {"ionisation_energy": 8.15, "electron_affinity": 5.6}, "bottom": {"ionisation_energy": 8.15, "electron_affinity": 5.61}, "gap": 2.54}, "one-shot HSE06": {"top": {"ionisation_energy": 8.84, "electron_affinity": 4.78}, "bottom": {"ionisation_energy": 8.84, "electron_affinity": 4.78}, "gap": 4.07}, "HSE06": {"top": {"ionisation_energy": 8.91, "electron_affinity": 5.24}, "bottom": {"ionisation_energy": 8.92, "electron_affinity": 5.24}, "gap": 3.67}}}, "r²SCAN+rVV10_structure": {"about": "Coordinations are Hoppe's effective ones, with their weighted bond lengths. An anion's charge is Bader's, with its hydrogens'. A face's anions are those down to 1.2 Å under its outer layer of cations.", "space_group_within_0.05_A": "P2_1/c", "its_cut_leaves_two_like_faces": true, "the_crystal": {"coordination": 6.0, "bond_A": 1.955, "bader_charge_e": 2.36, "anions": ["4 O on 3 cations at 1.96 Å, -1.18 e"]}, "layers_of_cations_from_the_top": {"coordination": [4.1, 5.9, 5.9, 5.9, 5.9, 4.1], "bond_A": [1.857, 1.947, 1.954, 1.954, 1.947, 1.857], "bader_charge_e": [2.25, 2.36, 2.36, 2.36, 2.36, 2.25]}, "spacings_between_them_A": [2.225, 2.271, 2.265, 2.271, 2.225], "their_changes_from_the_crystal's_percent": [-2.2, -0.2, -0.4, -0.2, -2.2], "each_face's_anions_and_any_foreign_ones_inside": {"top": ["2 O on 2 cations at 1.85 Å, -1.08 e", "2 O on 3 cations at 1.96 Å, -1.15 e"], "bottom": ["2 O on 2 cations at 1.85 Å, -1.08 e", "2 O on 3 cations at 1.96 Å, -1.15 e"]}, "cell_A": [[5.445, 0.0, 0.0], [0.0, 5.571, 0.0], [0.0, 0.0, 27.2]], "fractional_positions": {"O": "0.7666 0.3999 0.7424; 0.9784 0.8999 0.7424; 0.7336 0.7790 0.6704; 0.0109 0.2791 0.6703; 0.4994 0.1583 0.6624; 0.2452 0.6583 0.6624; 0.5032 0.5387 0.5906; 0.2417 0.0387 0.5906; 0.7386 0.9142 0.5757; 0.0063 0.4143 0.5757; 0.7407 0.2860 0.5073; 0.0042 0.7860 0.5073; 0.2408 0.1574 0.4927; 0.5042 0.6574 0.4927; 0.2385 0.5291 0.4243; 0.5063 0.0292 0.4243; 0.7417 0.4047 0.4094; 0.0032 0.9047 0.4093; 0.7453 0.7850 0.3376; 0.9994 0.2851 0.3376; 0.2338 0.6643 0.3296; 0.5110 0.1643 0.3296; 0.2664 0.0434 0.2576; 0.4783 0.5435 0.2576", "Ti": "0.7930 0.1254 0.7069; 0.9518 0.6254 0.7069; 0.4723 0.8521 0.6251; 0.2725 0.3521 0.6251; 0.9785 0.1017 0.5416; 0.7663 0.6018 0.5416; 0.4785 0.3417 0.4584; 0.2663 0.8417 0.4583; 0.9723 0.5913 0.3749; 0.7725 0.0913 0.3749; 0.4518 0.8180 0.2931; 0.2930 0.3179 0.2931"}}, "run_times": ["a crystal's r²SCAN+rVV10 relaxation in VASP, with steps from PET-MAD, 3 runs (6 atoms): 218 to 370 s each on 8 vCPUs (AMD EPYC, Intel Xeon).", "a search of the faces with the learned potential PET-MAD, 2 runs (36 atoms): 121 to 143 s each on 16 vCPUs (AMD EPYC).", "a film's r²SCAN+rVV10 relaxation in VASP, with steps from PET-MAD (36 atoms): 1,851 s on 16 vCPUs (Intel Xeon).", "a film's single points in VASP, in r²SCAN+rVV10, r²SCAN, PBEsol and the LDA, with Bader's charges by critic2 (36 atoms): 1,104 s on 16 vCPUs (AMD EPYC).", "a film's one-shot HSE06 single point in VASP, after one in r²SCAN+rVV10 (36 atoms): 593 s on 16 vCPUs (AMD EPYC).", "a film's HSE06 single point in VASP, after one in r²SCAN+rVV10 (36 atoms): 2,656 s on 32 vCPUs (AMD EPYC).", "a crystal's single points in VASP, in r²SCAN+rVV10, r²SCAN, PBEsol and the LDA, with Bader's charges by critic2, 4 runs (6 atoms): 137 to 302 s each on 8 vCPUs (AMD EPYC).", "a crystal's one-shot HSE06 single point in VASP, after one in r²SCAN+rVV10, 4 runs (6 atoms): 66 to 351 s each on 8 vCPUs (AMD EPYC, Intel Xeon).", "a crystal's HSE06 single point in VASP, after one in r²SCAN+rVV10, 3 runs (6 atoms): 801 to 1,172 s each on 16 vCPUs (AMD EPYC, Intel Xeon).", "a crystal's HSE06 single point in VASP, after one in r²SCAN+rVV10 (6 atoms): 2,179 s on 32 vCPUs (AMD EPYC)."]}